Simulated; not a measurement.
{"conductor": "TiSi2 (C54)", "space_group": "Fddd", "boundary": "(131) twin boundary", "disorientation_deg": 67, "guest": "Al in place of Ti", "series": ["The resistance that guests add to the (131) twin boundary of TiSi2 (C54)", "The resistance that Al adds to conductors' grain boundaries"], "method": "Landauer transmission at zero bias between two semi-infinite perfect crystals, from plane-wave PAW DFT in our DFT code, in r²SCAN, PBEsol and LAK (the meta-GGA of Lebeda, Aschebrock and Kümmel), all on one structure. The junction's potential comes from a slab of 132 atoms, with about 15 Å or more of each crystal, k-points that span 38 Å or more, a Gaussian smearing of 0.1 eV and no search for lower electronic states. Each crystal's potential comes from a bulk run of its own. The plane waves fade out smoothly around 360 eV in r²SCAN, 330 eV in PBEsol and 570 eV in LAK. The conductance per area, G, is averaged over the electrons' energies at 300 K, with the atoms at rest, and is summed over 824 inequivalent k-points in r²SCAN, which the program refined. With G₁ and G₂ the perfect crystals' ballistic conductances, the specific resistance is 1/G − (1/G₁ + 1/G₂)/2, a formula that takes the arriving electrons' directions to be randomised. 1 fΩ m² is 10⁻¹⁵ Ω m². Those sizes and methods are of the cell with 2.74 guests per nm². The clean boundary has the same cutoffs, in its own repeat.", "structure_found_by": "The clean boundary is flat, ordered and at 0 K. 1,175 trials on interatomic potentials, ranked by the learned potential PET-MAD, proposed its forms, at the crystal's own composition. r²SCAN relaxed the best in a periodic bicrystal, whose boundaries are about 14 Å apart, and this is the lowest that ended soundly, or the simplest that ties with it. It was then set between two perfect crystals at r²SCAN's lattice, which were held at the offset of that bicrystal's grains, and r²SCAN relaxed the 21 Å between them again, in a slab with about 7 Å or more of each. At 1.37 guests per nm², a learned potential proposed the guest's sites, r²SCAN relaxed 6 of them, and the lowest sound one was taken. Each denser cell starts from that site in a smaller repeat, with no new search, so it needn't be the lowest form at its coverage, and whether it would form wasn't calculated. Every cell was relaxed as a bicrystal with guests at one of its two boundaries, whose grains could part and slide, and then between perfect crystals as the clean one was. The guests are an ordered array, and not a random one. The dilute guest had no moment over 0.1 μB, so no cell has spin.", "tests": "On 15 ordered grain boundaries in 11 conductors, 25 Å of each crystal in the slab changed the resistance by at most 0.5%. Relaxing a region about 10 Å thicker around each of those boundaries changed its resistance by at most 2%. As a second code, SIESTA with TBtrans repeated 200 of our smaller ordered boundaries in PBEsol, on the same structures and by the same formula. Of those, 95 had a guest, and 183 were drawn at random. It gave no result on 2 more. Our DFT code's whole resistance differed from SIESTA's by a median 1.3%, and by at most 20%. In seven null tests, in which the guest was the host's own atom in a shaken supercell, the resistance came within 1.5% of the clean boundary's, and our margin for a real change is twice that. Without the refined run, what the guests add in the main method moved by a median 0.2% of the clean boundary's resistance, and by at most 3%, in 51 cells of 19 cases. A null test at copper's coherent twin was then 3.6% off, so without that run the margin is 7% at a boundary that reflects under a tenth.", "lab_check": "We found no usable measurement of what a known amount of an impurity adds to a boundary's resistance. On elemental metals' clean boundaries this method missed its lab check, as in earlier studies, since real polycrystals resisted up to several times as much.", "the_dilute_site": {"about": "In r²SCAN, PBEsol and RPBE, on r²SCAN's structures, scaled to each method's lattice, at a fixed length and at 0 K. A negative energy favours the boundary over the guest's lowest such site in the bulk. In 20 tests, twice the area moved such an energy by about 0.04 eV on average (3 to 6% of the mean size), and by 0.2 eV at most. The lab check above isn't of these energies.", "sort": "in place of Ti", "distance_from_the_boundary's_plane_A": 1.18}, "by_coverage": [{"guests_per_nm2": 1.37, "guests'_spacing_along_their_rows_and_between_those_A": [8.3, 8.8], "doubts": ["Some of these results are doubtful; see the notes after them."], "results": {"r²SCAN": {"specific_resistance_fOhm_m2": 1.77, "conductance_per_fOhm_m2": 0.2968, "perfect_crystal's_ballistic_conductance_per_fOhm_m2": 0.624, "percent_of_channels_reflected": 52.4, "program's_estimate_of_the_k_sum's_error_in_the_conductance_percent": 0.6}, "PBEsol": {"specific_resistance_fOhm_m2": 1.77, "conductance_per_fOhm_m2": 0.2967, "perfect_crystal's_ballistic_conductance_per_fOhm_m2": 0.623, "percent_of_channels_reflected": 52.4, "program's_estimate_of_the_k_sum's_error_in_the_conductance_percent": 0.7}, "LAK": {"specific_resistance_fOhm_m2": 1.74, "conductance_per_fOhm_m2": 0.3002, "perfect_crystal's_ballistic_conductance_per_fOhm_m2": 0.628, "percent_of_channels_reflected": 52.2, "program's_estimate_of_the_k_sum's_error_in_the_conductance_percent": 0.6}}, "clean_boundary's_specific_resistance_fOhm_m2": {"r²SCAN": 1.94, "PBEsol": 1.92, "LAK": 1.91}, "added_resistance_fOhm_m2": {"r²SCAN": -0.18, "PBEsol": -0.15, "LAK": -0.17}, "added_as_percent_of_the_clean": {"r²SCAN": -9, "PBEsol": -8, "LAK": -9}, "agreement": "All 3 methods with a value have it lower the resistance, by 8% to 9%.", "in_r²SCAN": {"guest's_neighbours_within_1.25_times_its_shortest_bonds_A": {"Si": [2.54, 2.6, 2.62, 2.64, 2.65, 2.66, 2.75, 2.75, 2.76], "Ti": [2.95, 3.14, 3.16]}, "widening_over_the_clean_boundary_A": 0.06, "grains'_slide_from_the_start_A": 0.02, "largest_change_in_a_distance_under_3.5_A_from_the_start_A": 0.04, "guest's_Bader_charge_e": 1.82}, "notes_on_the_results": {"doubts": ["In r²SCAN and PBEsol and LAK this cell or the clean one lacks the second, refined self-consistent run, so their difference is less sure."]}}, {"guests_per_nm2": 2.74, "guests'_spacing_along_their_rows_and_between_those_A": [4.9, 7.5], "doubts": ["Some of these results are doubtful; see the notes after them."], "results": {"r²SCAN": {"specific_resistance_fOhm_m2": 2.03, "conductance_per_fOhm_m2": 0.2751, "perfect_crystal's_ballistic_conductance_per_fOhm_m2": 0.624, "percent_of_channels_reflected": 55.9, "program's_estimate_of_the_k_sum's_error_in_the_conductance_percent": 0.7}, "PBEsol": {"specific_resistance_fOhm_m2": 2.02, "conductance_per_fOhm_m2": 0.2758, "perfect_crystal's_ballistic_conductance_per_fOhm_m2": 0.622, "percent_of_channels_reflected": 55.7, "program's_estimate_of_the_k_sum's_error_in_the_conductance_percent": 0.7}, "LAK": {"specific_resistance_fOhm_m2": 1.99, "conductance_per_fOhm_m2": 0.2793, "perfect_crystal's_ballistic_conductance_per_fOhm_m2": 0.628, "percent_of_channels_reflected": 55.5, "program's_estimate_of_the_k_sum's_error_in_the_conductance_percent": 0.7}}, "clean_boundary's_specific_resistance_fOhm_m2": {"r²SCAN": 1.94, "PBEsol": 1.92, "LAK": 1.91}, "added_resistance_fOhm_m2": {"r²SCAN": 0.09, "PBEsol": 0.1, "LAK": 0.08}, "added_as_percent_of_the_clean": {"r²SCAN": 5, "PBEsol": 5, "LAK": 4}, "agreement": "All 3 methods with a value have it raise the resistance, by 4% to 5%.", "in_r²SCAN": {"guest's_neighbours_within_1.25_times_its_shortest_bonds_A": {"Si": [2.53, 2.6, 2.65, 2.65, 2.68, 2.68, 2.72, 2.74, 2.78], "Ti": [2.97, 3.11, 3.14]}, "widening_over_the_clean_boundary_A": 0.07, "grains'_slide_from_the_start_A": 0.14, "largest_change_in_a_distance_under_3.5_A_from_the_start_A": 0.19, "guest's_Bader_charge_e": 1.77}, "notes_on_the_results": {"doubts": ["In r²SCAN and PBEsol and LAK this cell or the clean one lacks the second, refined self-consistent run, so their difference is less sure."]}}], "the_boundary": {"about": "In r²SCAN, for the clean boundary in the periodic bicrystal. A bond joins unlike atoms within 3.47 Å. An atom is disturbed if its neighbours lie, as a root mean square, over a tenth of the shortest bond from their places in either grain.", "lattice_constants_A": [4.779, 8.228, 8.521], "energy_J_m2": 0.543, "excess_volume_A3_per_A2": -0.03, "repeat's_area_A2": 36.6, "the_boundary's_plane_is": "no mirror or glide plane", "disturbed_atoms_per_nm2": 32.8, "net_bonds_missing_per_nm2": 2.7, "shortest_distances_A": {"bicrystal": {"Si–Si": 2.42, "Si–Ti": 2.49, "Ti–Ti": 3.11}, "bulk": {"Si–Si": 2.52, "Si–Ti": 2.55, "Ti–Ti": 3.19}}}, "structure_at_2.74_guests_per_nm2": {"guest's_place_among_the_atoms_between_counted_from_0": 32, "repeat_in_the_plane_A": [[4.885, 0.0, 0.0], [1.3787, 7.4844, 0.0]], "lower_crystal": {"fills_the_heights_below_A": 2.983, "vectors_A": [[-4.885, 0.0, 0.0], [-1.3787, -7.4844, 0.0], [-2.5475, -3.482, 2.2912]], "atoms_A": [["Ti", 2.496, 3.427, 12.434], ["Ti", 3.77, 4.037, 9.57], ["Si", 5.043, 3.912, 5.589], ["Si", 5.043, 5.382, 7.823], ["Si", 3.77, 2.511, 7.25], ["Si", 3.77, 5.563, 11.89]]}, "atoms_between_A": [["Si", 3.875, 4.862, 3.246], ["Ti", 5.045, 2.388, 3.271], ["Si", 2.705, 7.394, 3.305], ["Si", 1.431, 5.997, 4.964], ["Ti", 2.602, 3.518, 4.993], ["Si", 3.77, 1.043, 5.022], ["Si", 1.328, 1.381, 5.532], ["Ti", 3.872, 6.388, 5.559], ["Si", 5.045, 3.91, 5.588], ["Si", 3.77, 2.511, 7.246], ["Ti", 0.058, 0.036, 7.286], ["Si", 2.597, 5.042, 7.307], ["Si", 5.042, 5.387, 7.824], ["Ti", 1.324, 2.907, 7.86], ["Si", 2.501, 0.428, 7.879], ["Si", 2.604, 6.512, 9.526], ["Ti", 3.766, 4.03, 9.56], ["Si", 4.929, 1.556, 9.597], ["Si", 2.493, 1.906, 10.102], ["Si", 1.326, 4.426, 10.143], ["Ti", 5.043, 6.902, 10.196], ["Si", 4.932, 3.072, 11.817], ["Ti", 1.25, 0.533, 11.832], ["Si", 3.741, 5.57, 11.957], ["Si", 1.329, 5.803, 12.334], ["Si", 3.699, 1.032, 12.417], ["Ti", 2.489, 3.407, 12.496], ["Si", 1.011, 1.973, 14.047], ["Si", 3.613, 7.05, 14.114], ["Ti", 4.842, 4.572, 14.18], ["Si", 6.059, 6.769, 14.693], ["Si", 2.409, 4.286, 14.904], ["Al", 3.478, 1.769, 14.983], ["Ti", 1.119, 0.663, 16.415], ["Si", 3.686, 5.698, 16.423], ["Si", 4.813, 3.165, 16.614], ["Ti", 1.239, 5.266, 17.026], ["Si", 2.327, 2.84, 17.115], ["Si", 3.578, 0.205, 17.206], ["Si", 4.845, 1.667, 18.781], ["Ti", 3.666, 4.126, 18.816], ["Si", 2.493, 6.596, 18.832], ["Si", 4.933, 6.269, 19.337], ["Ti", 2.402, 1.255, 19.35], ["Si", 1.227, 3.746, 19.409], ["Si", 2.5, 5.136, 21.064], ["Ti", 4.836, 0.116, 21.088], ["Si", 3.665, 2.59, 21.126], ["Si", 1.223, 2.254, 21.631], ["Ti", 4.937, 4.734, 21.65], ["Si", 3.773, 7.218, 21.691], ["Si", 3.665, 1.125, 23.348], ["Ti", 2.497, 3.606, 23.374], ["Si", 1.328, 6.078, 23.402]], "upper_crystal": {"fills_the_heights_above_A": 23.665, "vectors_A": [[4.885, 0.0, 0.0], [1.3787, 7.4844, 0.0], [2.5475, 3.482, 2.2912]], "atoms_A": [["Ti", 3.77, 4.212, 26.242], ["Ti", 2.496, 3.602, 23.379], ["Si", 1.222, 3.726, 19.398], ["Si", 1.222, 2.256, 21.632], ["Si", 2.496, 5.128, 21.059], ["Si", 2.496, 2.075, 25.698]]}}, "run_times": ["r²SCAN relaxation between two leads, in our DFT code (90 atoms): 16 s on one H200.", "r²SCAN relaxation of a bicrystal and its third vector, in our DFT code, 2 runs (144 atoms): 151 to 300 s each on 32 vCPUs (AMD EPYC 9755, Intel Xeon).", "r²SCAN relaxation between two leads, in our DFT code (180 atoms): 223 s on 32 vCPUs (AMD EPYC 9755).", "r²SCAN transmission in our DFT code, 3 runs (132 to 264 atoms): 889 to 3,142 s each on 32 vCPUs (AMD EPYC, AMD EPYC 9755).", "PBEsol transmission in our DFT code, 3 runs (132 to 264 atoms): 740 to 2,812 s each on 32 vCPUs (AMD EPYC, AMD EPYC 9755).", "LAK transmission in our DFT code, 3 runs (132 to 264 atoms): 2,499 to 5,313 s each on 32 vCPUs (AMD EPYC 9755, Intel Xeon).", "r²SCAN relaxation of a bicrystal and its third vector, in our DFT code, 2 runs (72 atoms): 117 to 118 s each on 16 vCPUs (AMD EPYC 9755, Intel Xeon Platinum 8375C).", "r²SCAN relaxation between two leads, in our DFT code (90 atoms): 16 s on one H100."]}